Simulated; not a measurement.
{"material": "amorphous Sn₈₀Si₂₀ oxide", "family": "amorphous oxide semiconductors", "design": {"base": "Sn", "second": "Si", "second_percent": 20, "third": null, "third_percent": 0, "fourth": null, "fourth_percent": 0}, "nominal_atomic_percent": {"O": 66.67, "Si": 6.67, "Sn": 26.67}, "method": "The learned potential PET-MAD-S 1.6 cooled 6 melts of about 102 atoms (starting temperature 3200 to 3800 K) at 70 to 84 K/ps, with its pressure corrected to DFT's, to 45% of their starting temperature, and then to 300 K in a few ps. r²SCAN+rVV10 then relaxed each glass's atoms and volume at 0 K. Springs kept the hot anions from pairing. So fast a quench leaves more disorder than a real glass has, and the composition may really crystallise or unmix. VASP then calculated the cells in r²SCAN+rVV10 at one k-point, without spin. A cell counts as relaxed if no force is over 0.15 eV/Å. A learned potential proposes how the ions follow a strain or a field, and directions in which it slides are pinned. That can leave one cell's modulus a fifth too high. The moduli are Voigt's averages, an upper bound. Neighbours are counted within 1.32 times the cation's usual distance to its three nearest anions, and their means are over the cations. The mean bond length averages each kind of bond's median. The formation energy is from the elements' crystals and molecules, whose runs had their own cutoff and k-meshes, with no correction. The electrons' responses are plain r²SCAN's. ε∞ is from our DFT code, by perturbation theory on a 3×3×3 mesh, with the cells as VASP had relaxed them. The ions' part of κ is VASP's, with Born charges from a finite field at one k-point. The spectrum is VASP's, of independent electrons on a 3×3×3 mesh, with the empty bands raised by HSE06's shift. Tauc's line is fitted where α is 30,000 to 200,000 per cm, and no gap is given where it ends well below the cells' lowest transitions. The index is at 633 nm, from our DFT code's ε∞, with that spectrum's dispersion.", "check_against_measurements": {"summary": "Against measurements on dense films and bulk glasses of oxides and oxynitrides, this method's mean error, and its root-mean-square error in a change, were: density 1% low and 5% (45 cases); Young's modulus 18% low and 21% (29 cases); index 1% high and 3% (34 cases); dielectric constant κ 3% low and 37% (76 cases); Tauc gap 13% low and 23% (31 cases, and 1 with no value). Over amorphous materials of all sorts, they were 1% high and 2% for 50 bond lengths, and 1% high and 13% for 53 coordination numbers. No formation energy or thermal conductivity was compared. Those cases had ε∞ from VASP's finite field at one k-point, so the index and κ with our DFT code's ε∞ haven't been compared with measurements.", "properties": {"density": {"bar": "met", "least_change_taken_as_resolved": "12%"}, "Young's modulus": {"bar": "missed, with an error in a change of 21% (23% among films), against a bar of 11% and 64% for predicting no change", "least_change_taken_as_resolved": "26%"}, "refractive index": {"bar": "missed, with an error in a change of 4.1% among films, against a bar of 3.5% and 19% for predicting no change", "least_change_taken_as_resolved": "7%"}, "dielectric constant κ": {"bar": "missed, with an error in a change of 37% (45% among films), against a bar of 15% and 90% for predicting no change", "least_change_taken_as_resolved": "57%"}, "mean bond length": {"bar": "missed, with an error in a change of 2.7% among films, against a bar of 2% and 22% for predicting no change", "least_change_taken_as_resolved": "4%"}, "mean coordination number": {"bar": "missed, with an error in a change of 13% (15% among films), against a bar of 10% and 69% for predicting no change", "least_change_taken_as_resolved": "17%"}}}, "density_g_per_cm3": {"mean": 5.682, "standard_error": 0.098, "cells": 6}, "youngs_modulus_gpa": {"mean": 107.11, "standard_error": 5.749, "cells": 6}, "refractive_index": {"mean": 1.992, "standard_error": 0.032, "cells": 4}, "static_dielectric_constant": {"mean": 12.419, "standard_error": 0.785, "cells": 4}, "tauc_gap_ev": {"mean": 2.678, "standard_error": 0.125, "cells": 4}, "mean_coordination": {"mean": 5.463, "standard_error": 0.042, "cells": 6}, "mean_bond_length_angstrom": {"mean": 2.001, "standard_error": 0.003, "cells": 6}, "formation_energy_ev_per_atom": {"mean": -1.945, "standard_error": 0.006, "cells": 6}, "reuss_lower_bound_on_youngs_modulus_gpa": 97.217, "neighbours": {"O": {"Si": {"number": 0.406, "median_distance_angstrom": 1.632}, "Sn": {"number": 2.325, "median_distance_angstrom": 2.066}}, "Si": {"O": {"number": 4.024, "median_distance_angstrom": 1.632}}, "Sn": {"O": {"number": 5.827, "median_distance_angstrom": 2.066}}}, "spectrum": {"note": "Near and below the gap it includes the defect states that so fast a quench leaves.", "photon_energy_ev": [1.7, 2.2, 2.7, 3.2, 3.7, 4.2, 4.7, 5.2, 5.7], "epsilon_2": [0.0, 0.004, 0.016, 0.117, 0.41, 0.664, 1.01, 1.252, 1.469]}, "notes_on_the_results": {"remarks": ["HSE06's highest filled and lowest empty levels at Γ, which may be a defect's, lie 3.04, 2.96, 2.41, 2.01 eV apart in the cells. It puts the six levels on each side of the gap 1.15 eV further apart, on average, than r²SCAN does.", "Tauc's line is fitted to the cells' mean r²SCAN spectrum of independent electrons, raised by that much, where α is 30,000 to 200,000 cm⁻¹. α first reaches 10,000 cm⁻¹ at 3.35 eV and 100,000 cm⁻¹ at 4.60 eV, in the mean spectrum without one cell whose r²SCAN gap is under 1 eV and under half of the widest cell's.", "The cells' own indices are 1.913, 1.965, 2.052, 2.034, and those cells' mean density is 5.652 g/cm³."]}, "run_times": ["r²SCAN response to a field in our DFT code, 4 runs (99 to 102 atoms): 28 to 32 s each on one H100."]}